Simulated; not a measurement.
{"formula": "Ca3CrTa3N8", "space_group": "R-3m", "property": "band gap and magnetic moments under pressure", "method": {"name": "r²SCAN, from cells of slightly less and more volume with the shape and atoms relaxed, at 0 K", "program": "dft", "known_error": "In our tests of r²SCAN on nine mostly stiff crystals without moments, the gap's dE/d ln V was on average 1.0 eV from the measured one and its dE/dP 7 meV per GPa, though a soft crystal's error per GPa can be many times that, and those tests say nothing of a magnet's slopes."}, "notes": ["The slopes leave out spin–orbit coupling, which can change them.", "The remaining notes are on the crystal's structure and ground state.", "r²SCAN can choose the wrong magnetic order, or give one to a crystal that really has none."], "caution": "The crystal's structure or ground state is in some doubt; see the notes after the results.", "structure": {"cell": {"a": 6.228, "c": 16.656}, "sites": [["Ca", "9d", 0.5, 0, 0.5], ["Cr", "3a", 0, 0, 0], ["Ta", "9e", 0.5, 0, 0], ["N", "6c", 0, 0, 0.2622], ["N", "18h", 0.165, 0.835, 0.6013]], "relaxed_in": "r²SCAN", "starting_structure": "a calculated one from the Alexandria database"}, "values": {"gap_slope_with_pressure_meV_per_GPa": -16.7, "gap_slope_with_log_volume_eV": 3.08, "least_direct_gap_slope_with_log_volume_eV": 2.71, "log_moment_slope_with_log_volume": 0.31, "hydrostatic_bulk_modulus_GPa": 184}, "ground_state": {"method": "r²SCAN", "program": "dft", "energy_above_hull_meV_per_atom": 55, "band_gap_eV": 0.24, "band_gap_with_spin_orbit_eV": 0.25, "magnetic_order": "antiferromagnetic"}, "notes_on_the_results": {"notes": ["With 1% less and more volume (steps of 0.01 in ln V), and the shape and atoms relaxed, in the same magnetic order, the pressure changes by +1.89 and −1.80 GPa, which is a bulk modulus of 184 GPa. Each 1% of volume changes a by 0.30% and c by 0.39%.", "The r²SCAN gap changes by −31 meV when squeezed and by +31 meV when stretched, so dE/d ln V is 3.08 eV and dE/dP is −16.7 meV per GPa.", "The least direct gap changes by −27 meV when squeezed and by +27 meV when stretched, so its dE/d ln V is 2.71 eV and its dE/dP is −14.7 meV per GPa.", "The integral of the spin density's size, which is 0.22 μB per atom, changes by −0.31% when squeezed and by +0.30% when stretched, so d ln m/d ln V is 0.31.", "The remaining notes are on the crystal's structure and ground state.", "Calculated moments can open a gap as narrow as this crystal's in one that is really a metal, as r²SCAN's do in TaSe₂, though a real gap may also be wider."]}, "run_times": {"this_property": ["r²SCAN relaxation in a fixed cell, 7 runs (30 atoms, 96 k-points, spin-polarised): from 52 s (1 step) to 1.7 min (4 steps) on 16 vCPUs (Intel Xeon), summing to 9.8 min.", "r²SCAN single point with band energies, 3 runs (30 atoms, 96 k-points, spin-polarised): from 68 s (bands at 125 k-points) to 2.1 min (bands at 116 k-points) on 16 vCPUs (Intel Xeon), summing to 5.2 min.", "Together these used 4.0 vCPU-hours."]}}